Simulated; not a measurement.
{"formula": "TaIrSi", "space_group": "Pnma", "property": "surface energy and work function", "of": {"face": "(2 1 0)", "termination": "Si, with Ta at 0.21 Å beneath it as cut"}, "method": {"name": "r²SCAN on a slab", "program": "dft", "known_error": "In our r²SCAN tests, work functions were 0.2 eV too low on average and up to 0.7 (37 faces of 16 crystals), and five elements' mean surface energies within 21% of measurement; compounds' are untested."}, "notes": ["The surface stress is rough: in our test on one face of a metal, it went from 0.8 to 1.9 N/m with the mesh and the thickness.", "The slab is bare and stoichiometric. A learned potential (PET-OMat) chose its cut and starting positions, from which r²SCAN relaxed it. A reconstruction may have been missed, and no other thickness was tried.", "The values leave out spin–orbit coupling."], "structure": {"cell": {"a": 6.401, "b": 3.78, "c": 7.275}, "sites": [["Ta", "4c", 0.024, 0.25, 0.1714], ["Ir", "4c", 0.145, 0.25, 0.5654], ["Si", "4c", 0.2686, 0.25, 0.8758]], "relaxed_in": "r²SCAN", "starting_structure": "a measured one from the Crystallography Open Database", "slab": {"atoms": 60, "thickness_A": 12.2, "surface_cell": {"a": 7.28, "b": 9.91, "gamma": 90.0}}}, "values": {"surface_energy_J_per_m2": 2.47, "work_function_eV": 4.74, "tensile_surface_stress_averaged_over_directions_N_per_m": 3.6, "outer_atoms_move_out_from_slab_middle_A": {"Si": 0.04}}, "ground_state": {"method": "r²SCAN", "program": "dft", "energy_above_hull_meV_per_atom": 0, "magnetic_order": "none"}, "notes_on_the_results": {"notes": ["The cut breaks 16.7 Ta–Ir (2.90 to 2.97 Å), 11.1 Ir–Si (2.40 to 2.45 Å), 11.1 Ta–Si (2.68 to 2.75 Å), 8.3 Ta–Ta (3.14 to 3.40 Å) and 2.8 Ir–Ir (2.81 Å) bonds per nm², for the two new faces together."]}, "run_times": {"this_property": ["The learned potential PET-OMat, first guess at the structure, which DFT may not use (12 atoms): 7 s on 4 vCPUs (Intel Xeon).", "The learned potential PET-OMat, screening and relaxations of candidate slabs, 3 runs (at most 112 atoms): from 38 s (1 face) to 5.6 min (13 faces) on 16 vCPUs, summing to 7.0 min.", "r²SCAN relaxation in a fixed cell, 5 runs (cell with vacuum): from 22 s (24 atoms, 60 k-points, 5 steps) to 2.2 min (48 atoms, 30 k-points, 8 steps) on 16 vCPUs (AMD EPYC), summing to 5.2 min.", "r²SCAN single point, 9 runs: from 14 s (12 atoms, 1,215 k-points) to 96 s (48 atoms, 60 k-points, cell with vacuum) on 16 vCPUs (AMD EPYC), summing to 6.0 min.", "Together these used 4.9 vCPU-hours.", "These runs were for 5 cuts of its faces together."]}}